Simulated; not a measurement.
{"formula": "Pd5SnSi", "space_group": "P4/mmm", "property": "surface energy and work function", "of": {"face": "(1 0 0)", "terminations": ["Pd3Si, with Pd2Sn at 1.99 Å beneath it as cut", "Pd2Sn, with Pd3Si at 1.99 Å beneath it as cut"]}, "method": {"name": "r²SCAN on a slab", "program": "dft", "known_error": "In our r²SCAN tests, work functions were 0.2 eV too low on average and up to 0.7 (37 faces of 16 crystals), and five elements' mean surface energies within 21% of measurement; compounds' are untested."}, "notes": ["The surface stress is rough: in our test on one face of a metal, it went from 0.8 to 1.9 N/m with the mesh and the thickness.", "The cut breaks 21.8 Pd–Pd (2.81 to 2.86 Å), 14.5 Pd–Sn (2.81 to 2.86 Å) and 7.3 Pd–Si (2.44 Å) bonds per nm², for the two new faces together.", "The slab's two sides differ, so its energy and stress are their means, and any pair of numbers is in the order of the terminations.", "The slab is bare and stoichiometric. A learned potential (PET-OMat) chose its cut and starting positions, from which r²SCAN relaxed it, with its middle held. A reconstruction may have been missed, and no other thickness was tried.", "The values leave out spin–orbit coupling."], "structure": {"cell": {"a": 3.972, "c": 6.944}, "sites": [["Pd", "1a", 0, 0, 0], ["Pd", "4i", 0, 0.5, 0.2957], ["Sn", "1c", 0.5, 0.5, 0], ["Si", "1b", 0, 0, 0.5]], "relaxed_in": "r²SCAN", "starting_structure": "a calculated one from the Materials Project", "slab": {"atoms": 28, "thickness_A": 15.9, "surface_cell": {"a": 3.97, "b": 6.94, "gamma": 90.0}}}, "values": {"mean_surface_energy_J_per_m2": 1.55, "work_function_eV": [4.87, 4.24], "mean_tensile_surface_stress_averaged_over_directions_N_per_m": 1.6, "outer_atoms_move_out_from_slab_middle_A": [{"Pd": -0.04, "Si": -0.05}, {"Pd": -0.05, "Sn": -0.04}]}, "ground_state": {"method": "r²SCAN", "program": "dft", "energy_above_hull_meV_per_atom": 0, "magnetic_order": "none"}, "notes_on_the_results": {"notes": ["Another cut of this face gives 1.57 J/m²."]}, "run_times": {"this_property": ["The learned potential PET-OMat, first guess at the structure, which DFT may not use (7 atoms): 12 s on 4 vCPUs (AMD EPYC).", "The learned potential PET-OMat, screening and relaxations of candidate slabs, 3 runs (at most 112 atoms): from 41 s (1 face) to 4.0 min (13 faces) on 16 vCPUs, summing to 5.4 min.", "r²SCAN relaxation in a fixed cell, 5 runs (cell with vacuum): from 26 s (28 atoms, 49 k-points, 4 steps) to 1.9 min (56 atoms, 30 k-points, 5 steps) on 16 vCPUs (AMD EPYC), summing to 5.5 min.", "r²SCAN single point, 8 runs: from 14 s (14 atoms, 10×10×10 k-mesh) to 1.8 min (56 atoms, 56 k-points, cell with vacuum) on 16 vCPUs (AMD EPYC), summing to 7.2 min.", "r²SCAN single point, 2 runs (7 atoms): 53 s (1,904 k-points) and 73 s (1,862 k-points) on 4 vCPUs (AMD EPYC).", "Together these used 5.0 vCPU-hours.", "These runs were for 5 cuts of its faces together."]}}